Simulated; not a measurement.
{"material": "amorphous Hf₈₄Si₁₀La₆ oxide", "family": "optical oxide films and glasses", "design": {"base": "Hf", "second": "Si", "second_percent": 10, "third": "La", "third_percent": 6, "fourth": null, "fourth_percent": 0}, "nominal_atomic_percent": {"Hf": 28.28, "La": 2.02, "O": 66.33, "Si": 3.37}, "method": "One cell of this glass, which learned potentials quenched from the melt and DFT then relaxed. One cell's values scatter about the glass's. Springs kept the hot anions from pairing. So fast a quench leaves more disorder than a real glass has, and the composition may really crystallise or unmix. VASP then calculated the cells in r²SCAN+rVV10 at one k-point, without spin. A cell counts as relaxed if no force is over 0.15 eV/Å. A learned potential proposes how the ions follow a strain or a field, and directions in which it slides are pinned. That can leave one cell's modulus a fifth too high. The moduli are Voigt's averages, an upper bound. Neighbours are counted within 1.32 times the cation's usual distance to its three nearest anions, and their means are over the cations. The mean bond length averages each kind of bond's median. The formation energy is from the elements' crystals and molecules, whose runs had their own cutoff and k-meshes, with no correction. The electrons' responses are plain r²SCAN's. The spectrum is of independent electrons on a finer mesh, with the empty bands raised by HSE06's shift. Tauc's line is fitted where α is 30,000 to 200,000 per cm, and no gap is given where it ends well below the cells' lowest transitions. The index is at 633 nm, from ε∞ in a finite field, with that spectrum's dispersion.", "check_against_measurements": {"summary": "Against measurements on dense films and bulk glasses of oxides and oxynitrides, this method's mean error, and its root-mean-square error in a change, were: density 1% low and 5% (45 cases); Young's modulus 18% low and 21% (29 cases); index 1% high and 3% (34 cases); dielectric constant κ 3% low and 37% (76 cases); Tauc gap 13% low and 23% (31 cases, and 1 with no value). Over amorphous materials of all sorts, they were 1% high and 2% for 50 bond lengths, and 1% high and 13% for 53 coordination numbers. No formation energy or thermal conductivity was compared.", "properties": {"density": {"bar": "met", "least_change_taken_as_resolved": "12%"}, "Young's modulus": {"bar": "missed, with an error in a change of 21% (23% among films), against a bar of 11% and 64% for predicting no change", "least_change_taken_as_resolved": "26%"}, "refractive index": {"bar": "missed, with an error in a change of 4.1% among films, against a bar of 3.5% and 19% for predicting no change", "least_change_taken_as_resolved": "7%"}, "dielectric constant κ": {"bar": "missed, with an error in a change of 37% (45% among films), against a bar of 15% and 90% for predicting no change", "least_change_taken_as_resolved": "57%"}, "Tauc gap": {"bar": "missed, with an error in a change of 23%, against a bar of 9% and 39% for predicting no change", "least_change_taken_as_resolved": "26%"}, "mean bond length": {"bar": "missed, with an error in a change of 2.7% among films, against a bar of 2% and 22% for predicting no change", "least_change_taken_as_resolved": "4%"}, "mean coordination number": {"bar": "missed, with an error in a change of 13% (15% among films), against a bar of 10% and 69% for predicting no change", "least_change_taken_as_resolved": "17%"}}}, "atoms_in_the_cell": {"Hf": 28, "La": 2, "O": 67, "Si": 4}, "density_g_per_cm3": 8.56, "youngs_modulus_gpa": 129.147, "mean_coordination": 6.206, "mean_bond_length_angstrom": 2.106, "formation_energy_ev_per_atom": -3.645, "static_dielectric_constant": 17.631, "refractive_index": 2.04, "tauc_gap_ev": 5.482, "bulk_modulus_gpa": 113.757, "shear_modulus_gpa": 49.263, "electronic_dielectric_constant": 4.05, "hse06_gap_between_levels_at_gamma_ev": 5.259, "failures": [], "structure_from_the_learned_potential": {"cubic_cell_side_angstrom": 10.814, "positions_angstrom": {"Hf": [[2.203, 0.148, 2.153], [3.616, 1.906, 4.281], [9.851, 0.78, 2.678], [9.559, 6.357, 8.311], [5.589, 5.499, 7.084], [10.451, 2.743, 8.195], [1.358, 0.418, 9.867], [5.673, 4.917, 3.922], [10.802, 3.116, 0.647], [7.906, 6.791, 5.331], [6.589, 0.282, 9.748], [1.766, 7.71, 10.331], [0.447, 2.809, 4.639], [6.14, 10.667, 2.597], [4.382, 9.423, 8.174], [3.792, 7.723, 5.643], [3.962, 2.332, 7.926], [4.487, 7.324, 2.13], [1.301, 7.921, 2.698], [2.479, 4.369, 2.427], [1.903, 5.521, 7.597], [4.472, 2.086, 0.721], [6.682, 7.234, 9.493], [1.676, 0.24, 6.484], [9.353, 9.95, 8.033], [7.953, 5.891, 1.501], [7.49, 3.734, 9.357], [4.115, 5.189, 10.483]], "La": [[7.423, 2.473, 5.553], [9.443, 9.144, 0.573]], "O": [[2.922, 9.329, 6.613], [0.915, 2.425, 9.703], [8.417, 2.902, 7.678], [7.453, 3.951, 3.195], [0.283, 7.554, 1.007], [5.58, 3.416, 7.322], [7.768, 7.58, 0.53], [0.641, 2.095, 6.486], [0.172, 8.166, 4.303], [3.041, 9.004, 9.54], [10.711, 0.594, 8.213], [0.461, 2.811, 2.638], [6.439, 2.256, 10.091], [7.23, 4.147, 0.7], [0.937, 5.818, 3.109], [7.021, 4.841, 5.547], [1.658, 0.807, 4.333], [5.369, 9.319, 6.182], [7.709, 8.701, 5.107], [3.986, 3.117, 9.863], [2.86, 6.551, 1.053], [6.14, 9.16, 9.361], [6.603, 0.291, 4.637], [1.587, 4.276, 0.656], [2.603, 9.083, 1.55], [7.491, 6.479, 7.406], [10.745, 4.712, 7.668], [2.565, 3.684, 7.603], [5.837, 5.19, 9.171], [4.39, 4.145, 1.373], [0.342, 0.975, 0.918], [0.45, 9.44, 9.941], [7.759, 10.544, 6.94], [0.369, 9.955, 2.542], [2.946, 0.721, 0.307], [10.084, 4.444, 4.595], [9.399, 3.322, 9.952], [0.126, 9.424, 6.61], [5.665, 8.828, 2.522], [5.688, 6.749, 5.18], [8.318, 5.687, 9.753], [3.491, 1.306, 6.151], [0.549, 6.928, 8.85], [3.144, 7.998, 3.808], [5.163, 0.543, 8.345], [9.751, 7.091, 6.327], [8.912, 6.438, 3.44], [3.04, 2.303, 2.248], [4.118, 0.266, 3.12], [3.887, 5.635, 3.357], [2.802, 6.081, 9.278], [5.252, 6.839, 0.159], [8.251, 10.505, 2.286], [5.035, 7.403, 7.957], [9.754, 4.859, 1.735], [6.171, 2.028, 2.085], [8.839, 2.242, 1.609], [2.337, 3.544, 4.4], [8.835, 8.2, 8.895], [5.214, 3.052, 4.515], [2.557, 0.652, 8.276], [3.678, 5.791, 6.441], [6.279, 6.239, 2.527], [9.536, 1.574, 4.454], [8.557, 10.76, 9.718], [1.613, 7.099, 6.209], [5.569, 0.164, 0.614]], "Si": [[0.275, 7.963, 5.857], [6.81, 9.894, 5.73], [7.441, 3.013, 1.882], [10.182, 5.352, 3.257]]}}, "structure_relaxed_by_dft": {"cubic_cell_side_angstrom": 10.781, "positions_angstrom": {"Hf": [[1.989, 0.329, 2.185], [3.595, 1.957, 4.27], [9.642, 0.669, 2.75], [9.548, 6.311, 8.31], [5.609, 5.49, 7.048], [10.472, 2.732, 8.195], [1.375, 0.315, 9.834], [5.763, 4.899, 3.909], [10.725, 2.919, 0.665], [7.938, 6.779, 5.308], [6.569, 0.299, 9.752], [1.73, 7.747, 10.314], [0.429, 2.651, 4.607], [6.006, 10.634, 2.571], [4.409, 9.387, 8.137], [3.792, 7.706, 5.521], [3.988, 2.328, 7.923], [4.576, 7.221, 2.098], [1.271, 7.967, 2.654], [2.547, 4.539, 2.438], [1.92, 5.558, 7.594], [4.414, 2.114, 0.761], [6.704, 7.25, 9.441], [1.731, 0.241, 6.497], [9.401, 9.904, 8.014], [8.034, 5.879, 1.404], [7.486, 3.713, 9.327], [4.181, 5.173, 10.368]], "La": [[7.388, 2.432, 5.593], [9.407, 9.181, 0.512]], "O": [[2.967, 9.307, 6.559], [0.945, 2.384, 9.711], [8.446, 2.903, 7.663], [7.467, 3.849, 3.237], [0.194, 7.522, 0.977], [5.65, 3.405, 7.349], [7.738, 7.604, 0.528], [0.719, 2.144, 6.476], [0.113, 8.083, 4.265], [2.974, 9.079, 9.483], [10.751, 0.603, 8.148], [0.449, 2.105, 2.614], [6.428, 2.265, 10.082], [7.218, 4.138, 0.711], [0.947, 5.855, 3.109], [7.064, 4.833, 5.53], [1.721, 0.782, 4.433], [5.403, 9.256, 6.172], [7.725, 8.678, 5.026], [4.001, 3.133, 9.856], [2.791, 6.619, 1.171], [6.125, 9.156, 9.366], [6.542, 0.287, 4.601], [1.463, 4.171, 0.847], [2.243, 9.258, 1.343], [7.51, 6.427, 7.403], [10.755, 4.698, 7.658], [2.636, 3.743, 7.647], [5.876, 5.18, 9.142], [4.404, 4.279, 1.36], [0.105, 0.714, 0.691], [0.347, 9.346, 9.688], [7.795, 10.496, 6.874], [0.242, 9.972, 2.698], [2.831, 0.873, 0.379], [10.121, 4.318, 4.5], [9.39, 3.296, 9.945], [0.175, 9.404, 6.558], [5.562, 8.783, 2.647], [5.726, 6.732, 5.182], [8.326, 5.672, 9.803], [3.547, 1.365, 6.155], [0.569, 6.916, 8.791], [3.089, 8.062, 3.704], [5.197, 0.543, 8.31], [9.752, 7.059, 6.334], [8.909, 6.375, 3.42], [3.065, 2.461, 2.288], [4.005, 0.342, 3.051], [3.97, 5.72, 3.456], [2.785, 6.118, 9.326], [5.232, 6.855, 0.138], [8.029, 10.426, 2.158], [5.067, 7.376, 7.982], [9.765, 4.72, 1.762], [6.106, 2.039, 2.081], [8.775, 2.18, 1.595], [2.221, 3.567, 4.302], [8.775, 8.164, 8.855], [5.182, 3.098, 4.544], [2.607, 0.692, 8.27], [3.702, 5.821, 6.436], [6.357, 6.179, 2.465], [9.416, 1.488, 4.529], [8.536, 10.767, 9.622], [1.638, 7.088, 6.158], [5.443, 0.179, 0.6]], "Si": [[0.289, 7.937, 5.818], [6.825, 9.86, 5.684], [7.404, 2.985, 1.873], [10.19, 5.32, 3.238]]}}, "run_times": ["melt and quench on the learned potential PET-MAD-S 1.6 (with VASP's single points, to correct its pressure), 6 runs (98 to 101 atoms): 5,110 to 6,016 s each on 4 vCPUs (AMD EPYC).", "r²SCAN+rVV10 relaxation in VASP, 6 runs (98 to 101 atoms): 539 to 3,450 s each on 16 vCPUs (AMD EPYC, Intel Xeon).", "r²SCAN response to a field in VASP, 4 runs (98 to 101 atoms): 2,064 to 3,236 s each on 16 vCPUs (AMD EPYC).", "r²SCAN+rVV10 force constants in VASP, 4 runs (98 to 101 atoms): 621 to 911 s each on 16 vCPUs (AMD EPYC, Intel Xeon).", "r²SCAN+rVV10 elastic constants in VASP, 6 runs (98 to 101 atoms): 1,105 to 1,904 s each on 16 vCPUs (AMD EPYC).", "HSE06 levels in VASP, 4 runs (98 to 101 atoms): 326 to 428 s each on 16 vCPUs (AMD EPYC).", "r²SCAN optical spectrum in VASP, 4 runs (98 to 101 atoms): 695 to 950 s each on 16 vCPUs (AMD EPYC, Intel Xeon)."]}